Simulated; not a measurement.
{"formula": "Sr2Al6O11", "space_group": "Pnnm", "property": "point defect", "of": {"defect": "Mg on Al's site", "site": ["Al", "2a", 0, 0, 0]}, "method": {"name": "r²SCAN supercell at one k-point, searched from several starting structures in PBEsol, corrected for its size, and set against HSE06's band edges", "program": "VASP 6.6.1, with our DFT code for the band edges and the permittivity, and pydefect 0.10.1 for the correction", "known_error": "Twenty-four acceptors' levels were 0.26 eV from measured ones on average, and mostly too deep; formation energies were 0.5 eV off for Schottky and Frenkel pairs, nearly all in halides, and a like calculation of neutral oxygen vacancies was 0.8 eV off."}, "notes": ["Only the nearest neighbours are listed, so longer bonds may be left out. An element's sites are numbered in the order in which the structure lists them.", "The remaining notes are on the crystal's structure and ground state.", "The gap in r²SCAN is typically 20 to 30% too narrow, by our tests."], "caution": "Some of these results are doubtful; see the notes after them.", "structure": {"cell": {"a": 4.883, "b": 21.936, "c": 8.404}, "sites": [["Sr", "4g", 0.0392, 0.1545, 0], ["Sr", "4g", 0.3818, 0.6386, 0], ["Al", "2a", 0, 0, 0], ["Al", "2c", 0, 0.5, 0], ["Al", "4e", 0, 0, 0.3331], ["Al", "8h", 0.0085, 0.4256, 0.321], ["Al", "8h", 0.1191, 0.286, 0.2054], ["O", "4g", 0.062, 0.2966, 0], ["O", "4g", 0.3294, 0.4551, 0], ["O", "4g", 0.3267, 0.0558, 0], ["O", "8h", 0.0033, 0.6537, 0.3187], ["O", "8h", 0.0246, 0.7843, 0.2629], ["O", "8h", 0.1504, 0.9513, 0.163], ["O", "8h", 0.1773, 0.5482, 0.1583]], "relaxed_in": "r²SCAN", "starting_structure": "a measured one from the Crystallography Open Database"}, "values": {"stable_charges": null, "transition_levels": null, "formation_energy_with_fermi_level_at_valence_band_top_eV": null, "formation_energy_with_fermi_level_in_mid_gap_eV": null}, "ground_state": {"method": "r²SCAN", "program": "our DFT code", "energy_above_hull_meV_per_atom": 0, "magnetic_order": "none"}, "notes_on_the_results": {"notes": ["Charges from +1 to −1 were calculated, in a supercell of 152 atoms whose images lie 9.7 Å apart. There, at one mean-value k-point, away from Γ, VASP relaxed 47 defect structures with PBEsol, and then, with r²SCAN, the best at each charge that the defect held. A relaxation stops, often at its first step in the second functional, once it is predicted to gain under 4 meV more in the first or 8 meV in the second, and that gain is counted. One that runs out of steps may have up to 50 meV left. The size correction (after Kumagai and Oba) uses a static permittivity of 9.9 to 11.2 by axis. Each of three sites of Al had its own search through the charges. The numbers here are for the site Al1, on which the defect costs least in PBEsol at a charge of −1. Of the five sites that Al has, only three were calculated.", "The band edges are HSE06's, by our DFT code, 5.9 eV apart. Aligned by the mean electrostatic potential, HSE06's valence-band top lies 0.83 eV below r²SCAN's, and its conduction-band bottom 0.16 eV above r²SCAN's, whose gap is 4.95 eV with the supercell's settings. Unless it is said below, a deep level stays put while those edges move, so its depth changes by that edge's shift.", "The defect's levels aren't settled, since at a charge of 0 a run didn't finish or didn't settle.", "The study goes on without counting those runs of the defect, so none of the numbers below is settled. As the Fermi level rises through the gap, the defect's charge goes from 0 to −1. (0/−1) lies 1.66 eV above the valence-band top and 4.27 eV below the conduction-band bottom: its hole traps itself on a pair of O that were 2.57 Å apart. That comes from the closed shell's own orbital, counted from the band edge, which avoids the self-interaction that spreads such a carrier. This level moves with that edge, so HSE06's shift is no part of its depth. A missing state could only deepen the acceptor level.", "At a charge of −1, it has 6 O at 2.03 to 2.11 Å, where Al had 6 O at 1.89 to 2.01 Å. At a charge of 0 the defect has the trapped hole. It is shared by two O, which close from 2.57 to 2.30 Å and hold 45% of its orbital each.", "Formation energy, not settled: −0.14 eV with the Fermi level in mid-gap (1.17 eV at the valence-band top and −3.10 eV at the conduction-band bottom), under the conditions of growth that favour the defect most, with chemical potentials, counted from the elements at 0 K, of −4.90 eV for Mg and −6.74 eV for Al, in equilibrium with O₂ gas at 1000 K and 1 bar, solid SrAl₂O₄ from the Materials Project and solid MgAl₂O₄ from the Materials Project. Where the energy is below zero, the defect would form until it had moved the Fermi level.", "At a charge of 0 the defect can capture an electron from the conduction-band bottom, which frees 4.27 eV. Its luminescence isn't settled, since its levels aren't, so these numbers are only for information. The atoms then move, by 2.5 amu^½ Å in mass-weighted distance, and give 1.54 eV to phonons, so the emission peaks at 2.73 eV. Of that relaxation, 0.28 eV is the correction for the cell's size, mostly for the ions' polarisation beyond it. The motion and its forces are only those within the cell. By the forces that set off that motion, the phonons' mean energy is 73 meV, and so the Huang–Rhys factor is 21. That makes the band 0.79 eV wide at half its height in the cold, and 0.84 eV at 300 K. The two states' parabolas cross 1.2 eV up, which is the classical barrier to capture without light. Any error in HSE06's gap passes into these energies.", "The levels on the other sites are only for information, and are from r²SCAN's energies, counted from HSE06's valence-band top. On Al5 it costs 0.63 eV more in mid-gap, and has (0/−1) at 1.46 eV. On Al2 it costs 0.80 eV more in mid-gap, and has (0/−1) at 1.92 eV, though that isn't settled. On Al2 the levels aren't settled, since at a charge of +1 and 0 a run didn't finish or didn't settle. So a lower state on another site may have been missed."]}, "run_times": {"this_property": ["Our DFT code, r²SCAN single point (76 atoms, 12 k-points): 35 s on 4 vCPUs (Intel Xeon 6975P-C).", "Our DFT code, HSE06 single point with band energies (76 atoms, 8 k-points, bands at 4 k-points): 5.3 min on 32 vCPUs (AMD EPYC).", "Our DFT code, r²SCAN single point with band energies (76 atoms, 24 k-points, bands at 4 k-points): 20 s on 16 vCPUs (AMD EPYC).", "Our DFT code, r²SCAN DFPT Γ-point phonons, permittivity and Born charges with their ground state (76 atoms, 12 k-points, further k-points of its own for the field's response): 8.7 min on 16 vCPUs (AMD EPYC).", "pydefect, finite-size charge corrections, 64 runs: 2 to 6 s each on 4 vCPUs, summing to 3.1 min.", "Its runs, timed or not, include those on the perfect crystal, and any on an element, but not those behind its hull of competing phases."]}}